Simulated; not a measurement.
{"formula": "Cs2TlAg2Br7", "space_group": "I4/mmm", "property": "optical response and colour of a metal", "method": {"name": "r²SCAN+rVV10", "program": "dft", "known_error": "In our tests on 21 metals, its reflectance near 633 nm missed the measured one by 4 percentage points in the median, but by 19 to 28 in copper, TiN and AuAl₂, and in an earlier test by 38 in VN."}, "notes": ["The spectrum is that of independent particles, without local fields or spin–orbit coupling. The free electrons' damping isn't calculated, but taken as 0.1 eV. The transitions between bands are smeared by 0.1 eV, and their lifetimes, which would smooth peaks and dips, are left out.", "A reflectance is a flat surface's at normal incidence, and the colour is that of its mirror reflection in daylight. They and ε are means over polarisations. The film is free-standing and has that mean ε, and the sunlight is AM1.5G. The sphere is far smaller than the wavelength, and a value for a range is a mean over photon energy. The dip is the lowest clear local minimum from 390 to 750 nm, and its place is only rough.", "The lowest plasmon is taken as the first energy at which ε₁ rises through zero with an ε₂ under 2, or under 5 if that zero is sharp. The strongest peak of energy loss can lie far higher."], "caution": "The crystal's structure or ground state is in some doubt; see the notes after the results.", "structure": {"cell": {"a": 5.347, "c": 27.704}, "sites": [["Cs", "4e", 0, 0, 0.1786], ["Tl", "2a", 0, 0, 0], ["Ag", "4e", 0, 0, 0.4048], ["Br", "2b", 0, 0, 0.5], ["Br", "4e", 0, 0, 0.3079], ["Br", "8g", 0, 0.5, 0.0875]], "relaxed_in": "r²SCAN+rVV10", "starting_structure": "a calculated one from the Alexandria database"}, "values": {"unscreened_plasma_energy_of_free_electrons_eV": 2.33, "least_unscreened_plasma_energy_over_polarisations_eV": 0.23, "polarisation_of_plasmon_and_onset": "across c", "lowest_plasmon_eV": 1.51, "interband_onset_eV": null, "width_of_clear_window_above_plasmon_eV": 0.0, "reflectance_percent": {"450 nm": 4, "550 nm": 2, "633 nm": 19, "650 nm": 24}, "permittivity_at_633_nm": {"ε1": 0.18, "ε2": 1.0}, "dip_in_reflectance": {"wavelength_nm": 540, "reflectance_percent": 2}, "interband_ε2": {"0.5 eV": 6.7, "0.75 eV": 5.1, "1 eV": 6.1, "1.25 eV": 6.1, "1.5 eV": 3.5, "2 eV": 0.84, "3 eV": 0.14, "5 eV": 1.2}, "colour_CIELAB": {"L*": 25, "a*": 32, "b*": 3, "C*": 32}, "sunlight_absorbed_by_an_opaque_piece_percent": 70, "daylight_through_a_10_nm_film_percent": 93, "width_of_hyperbolic_range_eV": 0.52, "absorption_of_a_small_sphere_in_water_um2_per_um3": {"400 to 700 nm": 8.4, "700 to 1350 nm": 27}, "mean_interband_ε2_from_800_to_2500_nm": 5.4}, "ground_state": {"method": "r²SCAN+rVV10", "program": "dft", "energy_above_hull_meV_per_atom": 40, "magnetic_order": "none"}, "notes_on_the_results": {"notes": ["The free electrons' plasma energy is 2.33 eV (2.9 across c and 0.2 along c). The plasmon is given for light polarised across c, where the crystal conducts best. With the transitions between bands, the lowest plasmon lies at 1.51 eV, where that polarisation's ε₁ rises through zero and ε₂, with the free electrons' part, is 1.9. By axis, the lowest plasmons are: 1.51 eV across c and 2.02 eV along c.", "Up to 8 eV, the mean ε₂ of the transitions between bands has local peaks of 7.9 at 0.4 eV, 6.2 at 1.1 eV and 5.5 at 6.1 eV. For light polarised across c, the ε₂ of the transitions between bands is already over 1 at 0.3 eV, the lowest energy that is looked at, so no onset is given. But it falls under 1 higher up. Counting only energies below 5 eV, it stays there longest from 1.99 eV, and that stretch ends at 4.53 eV. It is over 1 at the plasmon, so no clear window, in which it would stay under 1, opens there.", "At 633 nm, by axis, ε is 0.53 + 1.2i across c and −0.53 + 0.70i along c. Depending on the polarisation, it reflects 9% across c and 38% along c, a contrast of 29 points.", "Between 0.5 and 5 eV, a small sphere of it in water absorbs with its most prominent peak at 1.07 eV, where its cross-section for each volume is 58 μm² per μm³ and ε is −3.4 + 1.3i for the polarisation that absorbs most. The sphere's plasmon needs ε₁ near −3.5 and a small ε₂.", "From 0.3 eV, the lowest energy that is looked at, to 0.82 eV the crystal is hyperbolic: ε₁ is negative for one polarisation and positive for another, and in both larger in size than ε₂. The loss matters least at 0.55 eV, where ε is −26 + 10i across c and 18 + 6.8i along c. Its upper end is set by the positive ε₁, and just beyond it ε is 13 + 13i along c.", "The remaining notes are on the crystal's structure and ground state.", "In our runs, under 1% of the halogen-rich crystals that began from a measured structure were metals without moments. So the real crystal may distort, split its valences or take moments, and have a gap, though HSE06 seldom opened one in such a metal's own structure."]}, "run_times": {"this_property": ["r²SCAN+rVV10 single point with independent-particle optics (12 atoms, 144 k-points, 166 bands, k·p interpolation between the k-points): 2.2 min on 4 vCPUs (Intel Xeon)."]}}